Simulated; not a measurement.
{"formula": "Rb2KTlCl4", "space_group": "P2/m", "property": "relaxed structure and formation energy", "method": {"name": "r²SCAN+rVV10", "program": "our DFT code"}, "notes": ["A learned potential took the relaxation's first steps, and DFT finished it. No distortion of lower symmetry was looked for, except any that an order of spins or orbitals brings, so the crystal may be unstable against one.", "The values with spin–orbit coupling rest on a further run, with no atom moved. All the others leave it out. In our tests on six compounds, our DFT code and VASP differed by 0.01 eV per atom on average in the coupling's effect on the formation energy.", "The hull is built from a list of measured and predicted phases of these elements, in the same method. Most of those were relaxed by a learned potential and then loosely by DFT, which in a few left the potential's cell as it was.", "Without spin–orbit coupling, which lowers free atoms of Tl, Pb, Bi and Po, the cohesive energy is too high.", "A label such as Rb1 counts that element's sites, in the structure's order.", "The formation energy is relative to bcc Rb, bcc K, hcp Tl and Cl₂ molecules.", "Our list of phases has no other structure of this formula, so none was compared.", "Without spin–orbit coupling, the gap in r²SCAN+rVV10 of a halide of Tl or Pb is typically about 10% too narrow.", "With spin–orbit coupling a gap in r²SCAN+rVV10 is usually too narrow, so it needn't be nearer the real one than the gap without."], "structure": {"cell": {"a": 7.845, "b": 4.54, "c": 7.891, "beta": 109.41}, "sites": [["Rb", "1a", 0, 0, 0], ["Rb", "1f", 0, 0.5, 0.5], ["K", "1e", 0.5, 0.5, 0], ["Tl", "1g", 0.5, 0, 0.5], ["Cl", "2m", 0.2608, 0, 0.7577], ["Cl", "2n", 0.2576, 0.5, 0.2478]], "relaxed_in": "r²SCAN+rVV10", "before_relaxation": {"source": "a calculated one from the Alexandria database", "space_group": "P2/m", "cell": {"a": 8.034, "b": 4.65, "c": 8.05, "beta": 109.47}, "sites": [["Rb", "1a", 0, 0, 0], ["Rb", "1f", 0, 0.5, 0.5], ["K", "1e", 0.5, 0.5, 0], ["Tl", "1g", 0.5, 0, 0.5], ["Cl", "2m", 0.2596, 0, 0.7566], ["Cl", "2n", 0.2572, 0.5, 0.2484]]}}, "values": {"formation_energy_eV_per_atom": -2.002, "energy_above_hull_meV_per_atom": 14, "cohesive_energy_eV_per_atom": 3.28, "band_gap_eV": 4.41, "gap_is_direct": false, "least_direct_gap_eV": 4.46, "density_g_per_cm3": 3.48, "volume_Å3_per_atom": 33.14, "magnetic_order": "none", "formation_energy_with_spin_orbit_eV_per_atom": -1.98, "band_gap_with_spin_orbit_eV": 4.16, "least_direct_gap_with_spin_orbit_eV": 4.22, "dimensions_of_bonding": 3, "is_polar": false, "nearest_neighbours_Å": {"K–Cl": 3.15, "Tl–Cl": 3.19, "Rb–Cl": 3.23}, "neighbours": {"Rb1": "6 Cl at 3.23 Å [RbCl₆ octahedron]", "Rb2": "6 Cl at 3.27 Å [RbCl₆ octahedron]", "K": "6 Cl at 3.15 Å [KCl₆ octahedron]", "Tl": "6 Cl (2 at 3.19 and 4 at 3.20 Å) [TlCl₆ octahedron]", "Cl1": "2 K at 3.15 Å, 1 Tl at 3.19 Å and 3 Rb (1 at 3.23 and 2 at 3.27 Å)", "Cl2": "1 K at 3.15 Å, 2 Tl at 3.20 Å and 3 Rb (2 at 3.23 and 1 at 3.27 Å)"}, "lowest_mixture_of_other_formulas": [{"formula": "RbCl", "space_group": "Pm-3m", "share_of_atoms": 0.5, "formation_energy_eV_per_atom": -2.282, "structure_is_from": "the Materials Project"}, {"formula": "KCl", "space_group": "Fm-3m", "share_of_atoms": 0.25, "formation_energy_eV_per_atom": -2.288, "structure_is_from": "the Materials Project"}, {"formula": "TlCl", "space_group": "Pm-3m", "share_of_atoms": 0.25, "formation_energy_eV_per_atom": -1.214, "structure_is_from": "the Materials Project"}], "energy_above_that_mixture_meV_per_atom": 14}, "notes_on_the_results": {"notes": ["Through its 6 Cl, Tl shares edges with 2 Tl. That count leaves out Rb and K.", "The RbCl in the mixture lies 5 meV per atom below its usual form, which is in space group Fm-3m (COD 9009736).", "No moments survive from a start with parallel spins.", "The band gap is indirect, from the zone-boundary point k = (0.5, 0.5, 0) to the zone-boundary point k = (0.5, 0, 0). The least direct gap lies at the zone-boundary point k = (0.5, 0, 0). Here k is in the reciprocal axes of the conventional cell."], "on_the_method": {"known_error": "On compounds with a large volume per atom in our tests, it missed measured formation enthalpies by 0.06 eV per atom and volumes by 1.7% on average. Its competing phases and elements may have used any of our builds. Put on one zero, their energies agreed within 0.13 meV per atom in nine of ten, but about one magnetic run in fifty ended in another state."}}, "run_times": {"relaxation_and_ground_state": ["The learned potential PET-MAD, first guess at the structure, which DFT may not use (8 atoms): 14 s on 4 vCPUs (AMD EPYC).", "Our DFT code, r²SCAN+rVV10 single point, 2 runs (8 atoms, 32 k-points): 6 s and 13 s (spin-polarised) on 4 vCPUs (Intel Xeon).", "Our DFT code, r²SCAN+rVV10 relaxation (8 atoms, 32 k-points, 5 steps): 10 s on 4 vCPUs (Intel Xeon).", "Our DFT code, r²SCAN+rVV10 relaxation (8 atoms, 128 k-points, 2 steps): 5 s on 16 vCPUs (AMD EPYC).", "Our DFT code, r²SCAN+rVV10 single point with band energies (8 atoms, 32 k-points, bands at 94 k-points): 4 s on 16 vCPUs (AMD EPYC).", "Our DFT code, r²SCAN+rVV10 single point with band energies (8 atoms, 32 k-points, bands at 19 k-points): 8 s on 4 vCPUs (Intel Xeon).", "Our DFT code, r²SCAN+rVV10+SOC single point with band energies, 2 runs (8 atoms, 32 k-points): 4 s (bands at 11 k-points) and 6 s (with a search for the band edges over many further k-points) on 16 vCPUs (AMD EPYC).", "Together these used 8.5 vCPU-minutes."]}}